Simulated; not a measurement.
{"material": "amorphous SiO₂/largely crystalline HfO₂ with an oxide layer of 75% La and 25% Ba", "family": "dipole layers between amorphous silica and largely crystalline hafnia", "design": {"dopant": "La", "codopant": "Ba", "share": 25}, "added_cations_1e14_per_cm2": {"Ba": 1.81, "La": 5.44}, "method": "Learned potentials made this structure. NEP89 quenched the two films, and PET-MAD relaxed them, and then, with every mass set to 25 u, melted the middle of the stack at 5000 K, held it at 3200 K for 4.5 ps, cooled it to 1400 K in 9 ps and then to 100 K, and relaxed it. r²SCAN at 500 eV (PAW, Γ point, dipole correction) then relaxed it for up to 12 steps, towards 0.12 eV/Å. Atoms tagged 0 stayed where the potentials put them, and those tagged 2 moved as one body. The undoped stacks' and crystalline oxides' values were calculated beforehand in the DFT code, with the same PAW files. A threshold shift is the vacuum step of a blank, which is the same stack with a layer of HfO₂, less this stack's.", "check_against_measurements": "This method missed its check: for six elements, differences between mean shifts were 0.32 V off, where 0.25 was allowed and predicting no change gives 0.44. That supports a large change's direction, and not its size. The other quantities are unchecked. No measured shift was compared for Ba.", "limits": "There is no silicon channel, gate metal or fixed charge, and the layer was put at the interface by hand. The potentials have no explicit long-range electrostatics. PET-MAD's energies favour large dipoles more than r²SCAN's do, so it probably exaggerates differences between layers. The slab's free faces can set its gap. The melt's height is fixed by an assumed volume for each oxide, which the added thickness mostly repeats.", "note": "This is one small glass. Its step scatters from glass to glass by 0.6 to 1.2 V, depending on the layer, so only the mean of many is a prediction. A state's shares are as the DFT code divides it among the atoms, and another division would give other shares.", "zero_of_the_shifts": "The blank only adds HfO₂ to HfO₂, which should shift nothing, yet its vacuum step lies 0.26 ± 0.05 V from that of the stack with no layer, for an unknown cause. So the zero of these shifts is unsure by about that much, and those from the blank were mostly more negative than the measured ones.", "threshold_shift_of_all_cells_V": {"mean": -0.888, "standard_error": 0.074, "cells": 128, "mean_from_the_stack_with_no_layer": -0.624}, "r2SCAN": {"vacuum_step_hafnia_less_silica_eV": -1.014, "slab_gap_eV": 3.871, "highest_filled_state_shares": {"O": 0.91, "Si": 0.01, "Hf": 0.01, "La": 0.06, "Ba": 0.01}, "lowest_empty_state_shares": {"O": 0.54, "Si": 0.02, "Hf": 0.3, "La": 0.12, "Ba": 0.02}, "threshold_shift_V": -0.487, "largest_force_left_eV_per_angstrom": 1.948, "dopants": {"Ba": {"effective_coordination_number": 5.55, "oxygen_bond_angstrom": 2.754, "share_of_its_oxygens_on_Si": 0.85, "share_of_its_oxygens_on_Hf": 0.23}, "La": {"effective_coordination_number": 5.56, "oxygen_bond_angstrom": 2.431, "share_of_its_oxygens_on_Si": 0.62, "share_of_its_oxygens_on_Hf": 0.41}}, "Si_O_Si_bridges": 40, "oxygens_on_one_Si": 16, "O_O_bonds": 0}, "structure_from_the_learned_potentials": {"cell_angstrom": [10.5, 10.5, 29.0], "elements": "O Si O O O O Si O O O Si O O O Si O O Si O Si O Si O O O Si O Si Si O Si Si O O O O Si O O O O O Si O O O O O Si Si Si Si O O O O O O O O Si O O Si Si Si O O Si O Si O O Hf O Hf Hf Hf Hf O Hf O Hf Hf O O Hf O Hf O Hf O Hf O O Hf O O O Hf O Hf O O O O O O O O O O Hf O O O O O O O O O O O Hf Hf Hf O Hf O O Hf O O O O Hf O Hf O Hf O O O O La O La O O O O La O O O Ba O O La La La Ba", "tags": "0101000010011010010001010111010000100011110111101101010110111110100100111122112212211212121122221111122122211221212221111222122111121211122221211111111111111111111", "positions_angstrom": [[2.121, 7.28, 5.034], [7.166, 8.537, 9.589], [10.264, 1.556, 7.769], [7.364, 0.562, 11.831], [2.691, 8.242, 7.523], [8.355, 8.876, 6.589], [4.831, 10.38, 5.918], [0.05, 10.174, 5.808], [8.206, 9.812, 9.636], [6.27, 8.581, 8.156], [0.687, 0.964, 6.545], [3.148, 9.003, 10.982], [1.06, 2.255, 9.887], [10.127, 7.461, 5.405], [2.307, 7.622, 11.116], [0.096, 8.623, 7.821], [5.405, 4.219, 6.184], [5.564, 4.75, 9.807], [1.073, 3.748, 7.374], [0.381, 2.865, 8.528], [3.674, 9.359, 5.339], [8.288, 3.464, 9.928], [3.021, 3.514, 5.511], [7.98, 7.257, 10.092], [0.8, 4.905, 5.05], [6.16, 3.003, 16.901], [8.852, 7.029, 13.673], [6.08, 10.069, 12.055], [0.868, 6.426, 5.618], [6.783, 3.734, 9.376], [1.425, 3.586, 5.799], [3.498, 0.993, 8.14], [4.831, 1.484, 5.444], [4.603, 10.494, 7.51], [10.013, 0.509, 11.293], [6.742, 6.724, 6.427], [9.913, 8.779, 6.359], [4.023, 2.496, 7.742], [3.423, 0.796, 9.701], [1.557, 4.806, 10.951], [6.108, 8.934, 10.856], [5.676, 4.177, 18.012], [6.857, 8.356, 6.671], [4.107, 4.093, 10.239], [3.44, 6.488, 11.389], [9.645, 3.887, 9.044], [1.153, 7.62, 12.214], [1.055, 6.288, 7.236], [3.112, 4.821, 11.352], [0.011, 3.42, 13.791], [1.317, 7.613, 8.126], [9.855, 6.11, 14.57], [0.813, 2.128, 5.396], [9.197, 5.23, 15.752], [2.126, 0.716, 7.288], [4.707, 0.462, 11.93], [2.039, 0.689, 11.866], [6.137, 9.443, 5.675], [8.374, 1.862, 9.829], [1.449, 7.354, 9.705], [3.342, 0.082, 11.121], [6.003, 5.414, 11.203], [3.522, 4.284, 12.833], [5.452, 5.758, 6.797], [8.51, 0.518, 10.641], [3.242, 7.932, 6.006], [4.287, 6.706, 6.19], [7.681, 3.362, 16.619], [4.372, 2.923, 6.199], [5.309, 5.519, 8.404], [0.767, 1.568, 11.333], [8.505, 4.126, 11.366], [4.339, 1.917, 19.961], [9.702, 3.014, 16.431], [2.465, 3.341, 21.945], [4.215, 4.755, 22.431], [4.074, 5.728, 18.302], [9.411, 3.135, 19.834], [4.215, 10.002, 22.444], [5.97, 5.867, 22.15], [5.903, 8.224, 19.753], [9.464, 3.337, 21.949], [0.715, 4.753, 22.431], [2.456, 8.338, 19.846], [9.185, 1.818, 18.176], [2.465, 0.615, 22.148], [9.49, 8.32, 19.804], [4.214, 8.628, 23.916], [0.701, 0.534, 18.471], [7.711, 3.38, 23.903], [4.158, 0.379, 18.488], [9.234, 2.676, 14.435], [9.466, 2.086, 23.533], [2.464, 8.589, 21.961], [4.212, 3.383, 23.902], [0.716, 10.001, 22.444], [0.586, 1.424, 16.584], [0.738, 7.181, 20.226], [2.373, 9.716, 18.336], [0.778, 5.786, 18.748], [2.336, 4.303, 18.343], [7.717, 4.753, 22.434], [0.715, 6.187, 23.962], [7.748, 9.717, 20.345], [4.216, 0.944, 23.961], [5.962, 3.343, 21.947], [5.963, 8.59, 21.961], [7.641, 1.901, 20.164], [6.032, 9.721, 18.316], [0.716, 0.943, 23.963], [0.718, 3.382, 23.901], [9.424, 9.796, 18.324], [2.466, 7.334, 23.54], [4.246, 4.476, 20.2], [7.721, 6.187, 23.964], [9.465, 0.61, 22.153], [5.967, 0.615, 22.15], [7.728, 4.435, 20.103], [4.194, 7.153, 19.968], [5.37, 6.71, 14.37], [0.68, 9.728, 20.273], [9.466, 5.865, 22.146], [9.463, 8.586, 21.959], [4.215, 6.188, 23.96], [5.962, 3.139, 19.881], [7.714, 10.0, 22.446], [5.966, 2.091, 23.531], [1.001, 3.57, 15.096], [2.505, 3.043, 19.877], [10.315, 4.988, 13.358], [0.661, 1.958, 19.92], [2.466, 2.092, 23.53], [5.266, 2.876, 15.595], [2.464, 5.867, 22.146], [5.642, 7.023, 17.86], [4.196, 9.677, 20.245], [7.719, 0.436, 18.778], [7.716, 0.942, 23.966], [9.467, 7.333, 23.54], [0.716, 8.628, 23.916], [5.967, 7.336, 23.542], [4.127, 0.394, 16.495], [7.711, 8.627, 23.918], [2.381, 6.925, 18.243], [6.147, 9.35, 13.467], [5.041, 8.829, 15.651], [0.68, 6.885, 15.046], [6.692, 7.051, 12.657], [9.902, 4.26, 18.128], [3.646, 5.18, 16.371], [9.756, 6.992, 18.196], [6.122, 1.763, 18.011], [7.812, 5.808, 17.79], [2.558, 1.713, 18.299], [3.12, 8.453, 14.79], [0.565, 2.62, 12.515], [0.879, 9.29, 14.345], [7.674, 7.274, 19.723], [0.671, 4.472, 20.346], [10.069, 5.919, 11.099], [2.994, 6.145, 14.445], [2.887, 2.75, 16.239], [6.005, 3.323, 13.056]]}, "structure_after_r2SCAN": {"cell_angstrom": [10.5, 10.5, 29.0], "elements": "O Si O O O O Si O O O Si O O O Si O O Si O Si O Si O O O Si O Si Si O Si Si O O O O Si O O O O O Si O O O O O Si Si Si Si O O O O O O O O Si O O Si Si Si O O Si O Si O O Hf O Hf Hf Hf Hf O Hf O Hf Hf O O Hf O Hf O Hf O Hf O O Hf O O O Hf O Hf O O O O O O O O O O Hf O O O O O O O O O O O Hf Hf Hf O Hf O O Hf O O O O Hf O Hf O Hf O O O O La O La O O O O La O O O Ba O O La La La Ba", "tags": "0101000010011010010001010111010000100011110111101101010110111110100100111122112212211212121122221111122122211221212221111222122111121211122221211111111111111111111", "positions_angstrom": [[2.121, 7.28, 5.034], [7.151, 8.391, 9.562], [10.264, 1.556, 7.769], [7.384, 0.302, 11.868], [2.691, 8.242, 7.523], [8.355, 8.876, 6.589], [4.831, 10.38, 5.918], [0.05, 10.174, 5.808], [8.277, 9.587, 9.711], [6.27, 8.581, 8.156], [0.687, 0.964, 6.545], [3.068, 8.932, 11.036], [1.032, 2.204, 9.881], [10.127, 7.461, 5.405], [2.274, 7.513, 11.08], [0.096, 8.623, 7.821], [5.405, 4.219, 6.184], [5.493, 4.591, 9.711], [1.073, 3.748, 7.374], [0.381, 2.865, 8.528], [3.674, 9.359, 5.339], [8.205, 3.303, 9.844], [3.021, 3.514, 5.511], [7.86, 7.002, 9.882], [0.8, 4.905, 5.05], [5.378, 2.527, 16.287], [8.908, 7.243, 12.78], [6.055, 9.862, 12.019], [0.868, 6.426, 5.618], [6.709, 3.58, 9.252], [1.425, 3.586, 5.799], [3.498, 0.993, 8.14], [4.831, 1.484, 5.444], [4.603, 10.494, 7.51], [10.021, 0.421, 11.276], [6.742, 6.724, 6.427], [9.913, 8.779, 6.359], [4.023, 2.496, 7.742], [3.376, 0.738, 9.692], [1.427, 4.78, 10.613], [6.091, 8.734, 10.827], [4.854, 3.672, 17.399], [6.857, 8.356, 6.671], [3.999, 3.973, 10.031], [3.399, 6.356, 11.206], [9.539, 3.766, 8.956], [1.141, 7.35, 12.182], [1.055, 6.288, 7.236], [2.955, 4.697, 11.095], [-0.596, 3.325, 13.492], [1.317, 7.613, 8.126], [9.247, 6.184, 14.06], [0.813, 2.128, 5.396], [7.807, 5.681, 14.719], [2.126, 0.716, 7.288], [4.726, 0.334, 11.846], [2.035, 0.682, 11.878], [6.137, 9.443, 5.675], [8.266, 1.691, 9.828], [1.391, 7.396, 9.692], [3.299, 0.012, 11.11], [5.903, 5.145, 11.158], [3.207, 4.102, 12.573], [5.452, 5.758, 6.797], [8.506, 0.361, 10.652], [3.242, 7.932, 6.006], [4.287, 6.706, 6.19], [6.855, 2.963, 15.815], [4.372, 2.923, 6.199], [5.309, 5.519, 8.404], [0.738, 1.516, 11.319], [8.44, 3.989, 11.26], [3.38, 1.376, 19.208], [8.849, 2.273, 15.868], [1.484, 2.721, 21.309], [3.235, 4.135, 21.795], [3.171, 5.172, 17.786], [8.446, 2.608, 19.206], [3.234, 9.382, 21.808], [4.989, 5.247, 21.515], [4.941, 7.665, 19.135], [8.483, 2.717, 21.313], [-0.266, 4.132, 21.795], [1.49, 7.73, 19.222], [8.232, 1.245, 17.608], [1.484, -0.005, 21.512], [8.498, 7.694, 19.168], [3.233, 8.008, 23.28], [-0.308, -0.077, 17.921], [6.731, 2.759, 23.268], [3.066, -0.175, 17.89], [8.516, 2.553, 13.785], [8.485, 1.466, 22.897], [1.484, 7.969, 21.325], [3.231, 2.763, 23.266], [-0.264, 9.38, 21.808], [-0.509, 0.615, 15.903], [-0.231, 6.576, 19.57], [1.37, 9.128, 17.694], [-0.169, 5.222, 18.053], [1.43, 3.755, 17.742], [6.736, 4.133, 21.798], [-0.266, 5.567, 23.326], [6.731, 9.092, 19.732], [3.235, 0.324, 23.325], [4.982, 2.722, 21.311], [4.982, 7.97, 21.325], [6.696, 1.3, 19.616], [5.028, 9.241, 17.721], [-0.265, 0.322, 23.327], [-0.263, 2.761, 23.266], [8.404, 9.21, 17.735], [1.485, 6.714, 22.904], [3.32, 3.887, 19.582], [6.74, 5.566, 23.329], [8.484, -0.01, 21.517], [4.987, -0.005, 21.515], [6.771, 3.84, 19.514], [3.238, 6.576, 19.423], [4.93, 6.488, 14.243], [-0.296, 9.129, 19.632], [8.486, 5.245, 21.511], [8.483, 7.966, 21.324], [3.235, 5.568, 23.324], [5.062, 2.584, 19.248], [6.733, 9.38, 21.81], [4.985, 1.47, 22.896], [0.017, 3.269, 15.041], [1.503, 2.465, 19.233], [9.969, 4.91, 13.174], [-0.34, 1.373, 19.336], [1.486, 1.471, 22.894], [4.47, 2.377, 15.001], [1.483, 5.247, 21.51], [4.672, 6.549, 17.302], [3.19, 9.098, 19.625], [6.752, -0.122, 18.219], [6.735, 0.321, 23.33], [8.486, 6.713, 22.904], [-0.265, 8.008, 23.28], [4.986, 6.716, 22.906], [3.214, 0.09, 15.956], [6.73, 8.007, 23.282], [1.474, 6.343, 17.645], [5.978, 9.109, 13.419], [4.523, 8.522, 15.333], [-0.032, 6.696, 14.998], [6.448, 6.746, 12.653], [8.96, 3.693, 17.38], [2.868, 4.591, 15.855], [8.805, 6.424, 17.545], [5.406, 1.298, 17.36], [6.836, 5.409, 16.928], [1.463, 1.148, 17.661], [2.602, 8.102, 14.564], [0.473, 2.557, 12.504], [0.377, 9.071, 14.114], [6.705, 6.689, 19.039], [-0.323, 3.894, 19.672], [9.877, 5.927, 10.865], [2.403, 5.906, 14.076], [2.16, 2.335, 15.633], [5.868, 3.028, 12.888]]}, "run_times": ["melt and quench of 2 cells with the learned potential PET-MAD, 64 runs (163 atoms): 2,052 to 6,384 s each on 4 vCPUs (AMD EPYC, Intel Xeon).", "r²SCAN relaxation, 128 runs (163 atoms): 150 to 1,364 s each on 16 vCPUs (AMD EPYC, Intel Xeon).", "HSE06 single point, 4 runs (163 atoms): 572 to 714 s each on 16 vCPUs (AMD EPYC)."]}